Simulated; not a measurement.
{"formula": "BiGa2O2(AsO4)", "space_group": "C2/c", "property": "dielectric response", "method": {"name": "r²SCAN perturbation theory, at 0 K", "program": "dft", "known_error": "In our tests of r²SCAN on salts of Pb or Bi, without spin–orbit coupling, no electronic permittivity under 10 was compared with a measurement."}, "notes": ["The indices and the reflectance, at normal incidence, hold well below the gap and above the vibrations, and the polarisability is by Clausius and Mossotti's relation. A single permittivity is a mean over directions, and the single index and the reflectance follow from the mean electronic permittivity. The principal indices are listed lowest first, and the birefringence is their spread.", "Tensors have x along a and y in the plane of a and b, and a Born tensor is that of the atom at its site's listed position, with a row for each direction of the field. An element's sites are numbered in the structure's order.", "The listed frequencies are harmonic, at Γ and transverse, with each degenerate set given once, and a negative one is imaginary. Stability away from Γ wasn't calculated.", "The remaining notes are on the crystal's structure and ground state.", "With spin–orbit coupling a gap in r²SCAN is usually too narrow, so it needn't be nearer the real one than the gap without."], "caution": "Some of these results are doubtful; see the notes after them.", "values": {"static_permittivity": null, "electronic_permittivity": 4.21, "ionic_permittivity": null, "refractive_index": 2.05, "principal_refractive_indices": [1.983, 2.009, 2.157], "birefringence": 0.174, "reflectance_below_the_gap": 0.119, "electronic_polarisability_Å3_per_formula_unit": 17.3, "static_permittivity_tensor": null, "electronic_permittivity_tensor": [[4.04, 0, 0.04], [0, 3.93, 0], [0.04, 0, 4.65]], "born_charges_e": [{"site": "Bi", "mean": 4.45, "tensor": [[3.73, 0, -0.81], [0, 4.32, 0], [-0.71, 0, 5.3]]}, {"site": "Ga", "mean": 3.02, "tensor": [[3.3, 0.23, 0.36], [0.61, 2.82, 0.18], [0.4, 0.09, 2.93]]}, {"site": "As", "mean": 3.18, "tensor": [[2.61, 0, 0.47], [0, 2.22, 0], [0.11, 0, 4.72]]}, {"site": "O1", "mean": -2.12, "tensor": [[-1.95, 1.05, -0.15], [0.63, -1.9, -0.3], [-0.05, -0.67, -2.5]]}, {"site": "O2", "mean": -2.44, "tensor": [[-2.47, -0.93, -0.38], [-0.89, -1.99, 0.13], [-0.31, 0.66, -2.85]]}, {"site": "O3", "mean": -2.28, "tensor": [[-2.06, -0.16, 0.34], [-0.11, -2.2, 0.18], [0.26, 0.24, -2.58]]}], "infrared_active_frequencies_cm-1": [18, 76, 104, 130, 173, 174, 187, 191, 204, 227, 244, 248, 285, 286, 321, 327, 380, 382, 428, 442, 507, 613, 685, 721, 733, 748, 825], "permittivity_that_each_adds": null, "other_optical_frequencies_cm-1": [-49, 66, 67, 72, 89, 105, 113, 151, 156, 193, 203, 206, 216, 244, 257, 278, 294, 325, 327, 378, 386, 438, 459, 498, 656, 660, 684, 722, 781, 828], "highest_polar_longitudinal_frequency_cm-1": 831}, "structure": {"cell": {"a": 10.333, "b": 9.871, "c": 5.638, "beta": 103.35}, "sites": [["Bi", "4e", 0, 0.1662, 0.25], ["Ga", "8f", 0.2225, 0.1014, 0.7994], ["As", "4e", 0, 0.6431, 0.25], ["O", "8f", 0.1095, 0.2414, 0.6458], ["O", "8f", 0.1116, 0.3281, 0.1025], ["O", "8f", 0.1661, 0.0193, 0.0472]], "relaxed_in": "r²SCAN", "starting_structure": "a calculated one from the Alexandria database"}, "ground_state": {"method": "r²SCAN", "program": "dft", "energy_above_hull_meV_per_atom": 70, "magnetic_order": "none"}, "notes_on_the_results": {"notes": ["The static permittivity is too unsure to count as a result. A vibration at Γ is imaginary, at 49i cm⁻¹, so in r²SCAN the crystal would distort, unless zero-point motion or heat holds it. The ions' response holds only at a minimum. Moving the atoms along the vibration at 49i cm⁻¹ would lower the space group to P-1. As calculated, the static permittivity would be 12.0 along b, and from 11.0 to 585 in the plane of a and c, with a mean of 203.", "The lowest optical vibration's kinetic energy is 43% As and 40% Bi, and the highest one's 95% O.", "The structure's symmetry forbids piezoelectricity.", "The remaining notes are on the crystal's structure and ground state.", "Without spin–orbit coupling, a wide gap in r²SCAN of an oxide of Bi is typically within about 10% of the measured edge of absorption."]}, "run_times": {"this_property": ["r²SCAN DFPT Γ-point phonons, permittivity and Born charges with their ground state (20 atoms, 60 k-points, further k-points of its own for the field's response): 2.3 min on 16 vCPUs (Intel Xeon)."]}}